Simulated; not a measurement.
{"formula": "ZrNb3C4", "space_group": "Cmmm", "property": "relaxed structure and formation energy", "method": {"name": "r²SCAN", "program": "dft", "known_error": "On alloys and other crystals with few anions or none in our tests, it missed measured formation enthalpies by 0.05 eV per atom and volumes by 1.5% on average. Its competing phases and elements may have used any of our builds. Put on one zero, their energies agreed within 0.13 meV per atom in nine of ten, but about one magnetic run in fifty ended in another state."}, "notes": ["A learned potential took the relaxation's first steps, and DFT finished it. No distortion of lower symmetry was looked for, except any that an order of spins or orbitals brings, so the crystal may be unstable against one.", "The hull is built from a list of measured and predicted phases of these elements, in the same method. Most of those were relaxed by a learned potential and then loosely by DFT, which in a few left the potential's cell as it was.", "In our tests the cohesive energies of 22 transition metals missed by 0.4 eV per atom on average, and a compound carries its elements' errors in proportion.", "The states at the Fermi level are averaged over about 0.1 eV.", "A label such as Nb1 counts that element's sites, in the structure's order.", "The formation energy is relative to ω-Zr (lower in r²SCAN than its usual form), bcc Nb and graphite."], "caution": "Some of these results are doubtful; see the notes after them.", "values": {"formation_energy_eV_per_atom": -0.738, "energy_above_hull_meV_per_atom": 9, "cohesive_energy_eV_per_atom": 7.67, "band_gap_eV": 0.0, "states_at_fermi_level_per_eV_per_atom": 0.36, "unenhanced_sommerfeld_coefficient_mJ_per_K2_per_mol_of_atoms": 0.86, "density_g_per_cm3": 7.45, "volume_Å3_per_atom": 11.65, "magnetic_order": "none", "dimensions_of_bonding": 3, "is_polar": false, "nearest_neighbours_Å": {"Nb–C": 2.23, "Zr–C": 2.3}, "neighbours": {"Zr": "6 C at 2.30 Å, 10 Nb (8 at 3.20 and 2 at 3.21 Å) and 2 Zr at 3.21 Å [ZrC₆ octahedron]", "Nb1": "6 C (2 at 2.23 and 4 at 2.24 Å), 10 Nb (8 at 3.20 and 2 at 3.21 Å) and 2 Zr at 3.21 Å [NbC₆ octahedron]", "Nb2": "6 C (2 at 2.26 and 4 at 2.27 Å), 4 Zr at 3.20 Å and 8 Nb (4 at 3.20 and 4 at 3.21 Å) [NbC₆ octahedron]", "C1": "4 Nb (2 at 2.24 and 2 at 2.26 Å) and 2 Zr at 2.30 Å", "C2": "5 Nb (1 at 2.23 and 4 at 2.27 Å) and 1 Zr at 2.30 Å"}, "lowest_mixture_of_other_formulas": [{"formula": "Zr3Nb6C8", "space_group": "P-31m", "share_of_atoms": 0.708, "formation_energy_eV_per_atom": -0.828, "structure_is_from": "our own calculations"}, {"formula": "Nb6C5", "space_group": "C2/m", "share_of_atoms": 0.229, "formation_energy_eV_per_atom": -0.699, "structure_is_from": "the Materials Project"}, {"formula": "C", "share_of_atoms": 0.062}], "energy_above_that_mixture_meV_per_atom": 9}, "structure": {"cell": {"a": 6.421, "b": 9.056, "c": 3.206}, "sites": [["Zr", "2a", 0, 0, 0], ["Nb", "2b", 0.5, 0, 0], ["Nb", "4f", 0.25, 0.25, 0.5], ["C", "4h", 0.2572, 0, 0.5], ["C", "4i", 0, 0.2537, 0]], "relaxed_in": "r²SCAN", "before_relaxation": {"source": "a calculated one from the Alexandria database", "space_group": "Cmmm", "cell": {"a": 6.43, "b": 9.131, "c": 3.22}, "sites": [["Zr", "2a", 0, 0, 0], ["Nb", "2b", 0.5, 0, 0], ["Nb", "4f", 0.25, 0.25, 0.5], ["C", "4h", 0.2569, 0, 0.5], ["C", "4i", 0, 0.2534, 0]]}}, "notes_on_the_results": {"notes": ["Through its 6 C, Zr shares edges with 2 Zr and 10 Nb, and corners with 6 Nb. Through its 6 C, Nb1 shares edges with 2 Zr and 10 Nb, and corners with 6 Zr. Through its 6 C, Nb2 shares edges with 4 Zr and 8 Nb, and corners with 6 Nb (Nb–C–Nb 178°).", "Another structure of this formula, one from the Materials Project in space group R-3m, is level with the crystal, and has nearly the same volume.", "No lower state came from starting with parallel spins."]}, "run_times": {"relaxation_and_ground_state": ["The learned potential PET-MAD, first guess at the structure, which DFT may not use (8 atoms): 12 s on 4 vCPUs (Intel Xeon).", "r²SCAN single point, 5 runs (8 atoms): from 9 s (336 k-points, light settings) to 15 s (960 k-points) on 4 vCPUs (AMD EPYC), summing to 59 s.", "r²SCAN relaxation, 2 runs (8 atoms, 4 steps): 8 s (384 k-points) and 9 s (960 k-points) on 16 vCPUs (AMD EPYC).", "r²SCAN single point with band energies (8 atoms, 432 k-points, bands at 336 k-points): 9 s on 16 vCPUs (AMD EPYC).", "Together these used 12 vCPU-minutes."]}}